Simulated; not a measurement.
{"formula": "SrPdIn2", "space_group": "Cmcm", "property": "dilute substitutional solute", "of": {"solute": "Mn"}, "method": {"name": "r²SCAN supercell, relaxed in a fixed cell and corrected for its strain", "program": "dft", "known_error": "In pure non-magnetic metals, plain r²SCAN missed 22 measured heats of solution by 0.13 eV on average and up to 0.5, 32 changes of volume by 0.6 Å³ and up to 3.8, with transition metals' the worst, and 18 bindings with a vacancy by 0.07 eV and up to 0.2, and all three heats at saturation were 0.3 to 0.7 eV too high; no compound was checked."}, "notes": ["One atom of Mn took the place of one of In or Pd or Sr in a supercell of 48 atoms that repeats every 11.0 Å, and the atoms were relaxed in the fixed cell. Each of three unlike sites was calculated."], "values": {"replaces": "In", "heat_of_solution_from_its_element_eV": 0.22, "chemical_potential_of_the_replaced_atom_for_that_heat_from_its_element_eV": -0.63, "heat_of_solution_at_saturation_eV": 0.38, "change_of_volume_Å3_per_solute_atom": -1.2, "solute_moment_μB": 4.3}, "structure": {"cell": {"a": 4.53, "b": 11.004, "c": 7.934}, "sites": [["Sr", "4c", 0, 0.0592, 0.25], ["Pd", "4c", 0, 0.78, 0.25], ["In", "8f", 0, 0.3461, 0.0548]], "relaxed_in": "r²SCAN", "starting_structure": "a calculated one from the Materials Project"}, "ground_state": {"method": "r²SCAN", "program": "dft", "energy_above_hull_meV_per_atom": 0, "magnetic_order": "none"}, "notes_on_the_results": {"notes": ["Its heat of solution on In is 0.22 eV, counted from antiferromagnetic δ-Mn (space group Im-3m, lower in r²SCAN than its usual form). That is for the growth of the host that favours the solute most, with a chemical potential, counted from the element at 0 K, of −0.63 eV for In, in equilibrium with solid SrPdIn from the Materials Project. The heat would be 0.87 eV on Pd and 0.94 eV on Sr, in the growth that favours each. So those differences needn't be site preferences. The Mn prefers the site of In to that of Pd by 0.65 eV where the host is grown poorest in In, and the site of In to that of Pd by 0.33 eV where it is poorest in Pd or Sr. At saturation the heat on In is 0.38 eV, with chemical potentials, counted from the elements at 0 K, of −0.16 eV for Mn and −0.63 eV for In, in equilibrium with solid SrIn₂ from the Materials Project, solid MnPd from the Materials Project and solid SrPdIn from the Materials Project. The higher the heat at saturation, the less dissolves.", "With the Mn on In, relaxing moves the nearest atoms: 3 Pd by 0.02 Å inwards; 3 In by 0.05 Å inwards. The Mn ends 0.23 Å off the site, and as nearest neighbours has 3 Pd at 2.71 to 2.75 Å and 3 In at 2.99 to 3.05 Å. By the cell's stress and the host's bulk modulus, each atom of Mn would shrink the crystal by 1.2 Å³, or 5% of a mean atom's volume. The Mn has a moment of 4.29 μB. A real solute's may fluctuate or be screened, which this calculation can't show, and its size and heat depend on it. The cell has a net moment of 4.45 μB, along the solute's.", "On Pd the Mn would change the volume by +5.0 Å³, has a moment of 4.01 μB, and has 6 In at 2.80 to 2.88 Å and 3 Sr at 3.18 to 3.37 Å. On Sr it would change the volume by −13.9 Å³, has a moment of 4.50 μB, and has 3 Pd at 2.76 to 3.18 Å and 10 In at 3.28 to 3.54 Å.", "No site between the atoms was calculated. Each cell was relaxed again after the Mn had been pushed 0.3 Å off its place, so that no symmetry could hold it. That gained no more than 0.02 eV. A lower form may still have been missed. Zero-point motion and the entropy of vibrations are left out."]}, "run_times": {"this_property": ["Choice of a supercell: 3 s on 16 vCPUs (AMD EPYC).", "r²SCAN single point, 9 runs: from 27 s (8 atoms, 864 k-points) to 6.4 min (48 atoms, 144 k-points, spin-polarised) on 16 vCPUs (AMD EPYC), summing to 19 min.", "r²SCAN relaxation in a fixed cell, 12 runs (48 atoms, 16 k-points): from 31 s (4 steps) to 2.8 min (spin-polarised, 6 steps) on 16 vCPUs (AMD EPYC), summing to 18 min.", "Together these used 10 vCPU-hours.", "Its runs, timed or not, include those on the perfect crystal, but not any shared ones behind its elements' energies and its competing phases."]}}